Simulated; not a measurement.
{"formula": "Rb2Ca(CO3)2", "space_group": "R-3m", "property": "spin–orbit splittings at the band edges", "method": {"name": "r²SCAN with spin–orbit coupling", "program": "dft", "known_error": "In our tests on 11 semiconductors with no atom heavier than tellurium, r²SCAN's split-off energies were typically 5% under the measured ones (in Carrier and Wei, arXiv:cond-mat/0403409), while its gaps are usually too narrow, and its spin splittings have had only one test against measurement (Sakano et al., arXiv:1205.3005)."}, "notes": ["The bands, and so the gap, were made self-consistent with spin–orbit coupling, with no atom moved.", "The crystal has an inversion, which with time reversal keeps every level twofold, so no band's spins are split.", "The remaining notes are on the crystal's structure and ground state.", "The gap in r²SCAN is typically 20 to 30% too narrow, by our tests."], "values": {"r²SCAN_gap_without_the_coupling_eV": 5.23, "r²SCAN_gap_with_the_coupling_eV": 5.23, "valence_top_at": "Γ", "conduction_bottom_at": "Γ", "valence_spin_splitting_meV": 0, "valence_spin_splitting_coefficient_α_eV_Å": 0, "conduction_spin_splitting_meV": 0, "conduction_spin_splitting_coefficient_α_eV_Å": 0}, "structure": {"cell": {"a": 5.497, "c": 18.477}, "sites": [["Rb", "6c", 0, 0, 0.2105], ["Ca", "3a", 0, 0, 0], ["C", "6c", 0, 0, 0.4073], ["O", "18h", 0.1355, 0.8645, 0.5923]], "relaxed_in": "r²SCAN", "starting_structure": "a calculated one, made by putting other elements into a structure from the Materials Project or the Crystallography Open Database and relaxing it with the learned potential PET-OMat"}, "ground_state": {"method": "r²SCAN", "program": "dft", "energy_above_hull_meV_per_atom": 0, "magnetic_order": "none"}, "notes_on_the_results": {"notes": ["Without the coupling, neither edge is a threefold level that lies clear of the other bands, so no split-off energy is given."]}, "run_times": {"this_property": ["r²SCAN+SOC single point with band energies (11 atoms, 108 k-points, with a search for the band edges over many further k-points): 8 s on 16 vCPUs (AMD EPYC)."]}}